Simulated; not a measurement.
{"formula": "Ca3P4O13", "space_group": "C2/c", "property": "band gap", "method": {"name": "HSE06, without phonons or spin–orbit coupling, but for the values that name the coupling", "program": "dft"}, "notes": ["HSE06's band edges were sought on its k-mesh, at points where the ground state's bands lie at or near their edges, and where its own levels pointed to a narrower gap. So a place that symmetry doesn't fix is usually taken from those bands, and is only rough.", "Coordinates of k are in the reciprocal axes of the conventional cell."], "values": {"band_gap_eV": 7.23, "gap_type": "indirect, but nearly direct", "valence_top_at": "near k = (0.11, 0.04, 0.33)", "conduction_bottom_at": "Γ", "least_direct_gap_eV": 7.26, "least_direct_gap_at": "Γ", "band_gap_with_spin_orbit_eV": 7.23}, "structure": {"cell": {"a": 13.632, "b": 8.175, "c": 9.371, "beta": 108.43}, "sites": [["Ca", "4e", 0, 0.0724, 0.25], ["Ca", "8f", 0.2059, 0.2031, 0.6871], ["P", "8f", 0.0852, 0.196, 0.9802], ["P", "8f", 0.1099, 0.473, 0.3546], ["O", "4e", 0, 0.4066, 0.25], ["O", "8f", 0.0271, 0.1438, 0.5829], ["O", "8f", 0.0822, 0.3937, 0.9546], ["O", "8f", 0.1489, 0.1155, 0.8932], ["O", "8f", 0.1286, 0.178, 0.1495], ["O", "8f", 0.1585, 0.3266, 0.4448], ["O", "8f", 0.1703, 0.4604, 0.7597]], "relaxed_in": "r²SCAN", "starting_structure": "a calculated one from the Open Quantum Materials Database"}, "ground_state": {"method": "r²SCAN", "program": "dft", "energy_above_hull_meV_per_atom": 26, "band_gap_eV": 6.1, "magnetic_order": "none"}, "notes_on_the_results": {"notes": ["At their nearest, the two edges' k-points lie 0.26 Å⁻¹ apart.", "Spin–orbit coupling doesn't change the gap in r²SCAN on this structure, and so is taken not to change HSE06's."], "on_the_method": {"known_error": "In our tests on 19 crystals other than halides to which it gave over 6 eV, HSE06 missed the measured gap, mostly an edge of absorption, by 0.65 eV on average, and was usually too narrow."}}, "run_times": {"this_property": ["HSE06 single point with band energies (40 atoms, 15 k-points, bands at 6 k-points): 35 s on 16 vCPUs (AMD EPYC).", "r²SCAN+SOC single point with band energies (40 atoms, 24 k-points, with a search for the band edges over many further k-points): 37 s on 16 vCPUs (AMD EPYC).", "Together these used 19 vCPU-minutes.", "Of these, the runs added for a study of the band edges with spin–orbit coupling (methods run: r²SCAN+SOC) used 9.9 vCPU-minutes.", "A calculation may also rest on runs that weren't added for it."]}}